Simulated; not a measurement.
{"formula": "C9H15N3O6S", "space_group": "P-1", "property": "refractive index and optical absorption", "method": {"name": "r²SCAN+rVV10 by independent particles, moved to HSE06's gap, without excitons, local fields, phonons or spin–orbit coupling", "program": "dft", "known_error": "In our tests on three crystals of molecules or rare-gas atoms the refractive index was 6 to 9% too high, partly because their relaxed cells are denser than the measured ones."}, "notes": ["Local fields, which are strong in a molecule or a molecular ion, would lower the index most along its bonds, and can halve the birefringence, though they hardly changed a carbonate's.", "The onsets rest on HSE06's gap, which is too narrow in such crystals, and leave out excitons, which lower a real edge and so take back much of that error, or reverse it. In our two tests, that gap lay 0.3 and 0.4 eV above the measured edge of absorption.", "Coordinates of k are in the reciprocal axes of the conventional cell.", "The remaining notes are on the crystal's structure and ground state.", "In a crystal of molecules, the gap in r²SCAN+rVV10 was typically 35 to 45% narrower than by G₀W₀ in our tests."], "values": {"refractive_index_at_long_wavelengths": 1.77, "electronic_permittivity": 3.13, "refractive_index_at_589_nm": 1.83, "refractive_index_at_589_nm_by_polarisation": {"at 51° from b": 1.59, "at 41° from b": 1.91, "at 37° from c": 1.97}, "birefringence_at_long_wavelengths": 0.302, "birefringence_at_589_nm": 0.378, "abbe_number": 14, "onset_of_direct_absorption_at_1_per_μm_eV": 3.24, "onset_above_band_gap_eV": 0.02, "onset_of_direct_absorption_at_10_per_μm_eV": 3.39, "direct_absorption_at_589_nm_per_μm": 0, "efficiency_of_an_ideal_solar_cell_0.5_μm_thick_by_direct_absorption_percent": 2.6}, "structure": {"cell": {"a": 5.542, "b": 10.569, "c": 11.091, "alpha": 67.17, "beta": 79.54, "gamma": 82.86}, "sites": [["C", "2i", 0.0162, 0.3368, 0.4233], ["C", "2i", 0.0444, 0.5546, 0.1844], ["C", "2i", 0.1233, 0.5466, 0.7894], ["C", "2i", 0.1702, 0.8586, 0.7112], ["C", "2i", 0.1787, 0.4352, 0.3983], ["C", "2i", 0.1892, 0.5464, 0.2763], ["C", "2i", 0.285, 0.7674, 0.6329], ["C", "2i", 0.2991, 0.8455, 0.4836], ["C", "2i", 0.36, 0.6601, 0.2443], ["H", "2i", 0.0566, 0.6387, 0.0893], ["H", "2i", 0.004, 0.162, 0.8423], ["H", "2i", 0.2094, 0.0537, 0.1637], ["H", "2i", 0.2226, 0.0492, 0.8049], ["H", "2i", 0.2328, 0.0951, 0.935], ["H", "2i", 0.2929, 0.4285, 0.4705], ["H", "2i", 0.3142, 0.9557, 0.4529], ["H", "2i", 0.2923, 0.2112, 0.7782], ["H", "2i", 0.2801, 0.2544, 0.1534], ["H", "2i", 0.3407, 0.9357, 0.1146], ["H", "2i", 0.3226, 0.3933, 0.0071], ["H", "2i", 0.4503, 0.8033, 0.4296], ["H", "2i", 0.4683, 0.729, 0.6581], ["H", "2i", 0.4667, 0.6534, 0.8898], ["H", "2i", 0.4954, 0.2464, 0.0293], ["O", "2i", 0.0615, 0.1343, 0.2639], ["O", "2i", 0.2571, 0.5487, 0.8691], ["O", "2i", 0.3123, 0.0355, 0.0892], ["O", "2i", 0.3308, 0.7658, 0.141], ["O", "2i", 0.3167, 0.9203, 0.7383], ["O", "2i", 0.5153, 0.6435, 0.3186], ["N", "2i", 0.1347, 0.6509, 0.6657], ["N", "2i", 0.1868, 0.1293, 0.8396], ["N", "2i", 0.4065, 0.3101, 0.0758], ["S", "2i", 0.0142, 0.8165, 0.4409]], "relaxed_in": "r²SCAN+rVV10", "starting_structure": "a measured one from the Crystallography Open Database"}, "ground_state": {"method": "r²SCAN+rVV10", "program": "dft", "energy_above_hull_meV_per_atom": 113, "magnetic_order": "none"}, "notes_on_the_results": {"notes": ["Every transition is moved up by 0.72 eV, which makes the least direct gap 3.24 eV, as in HSE06. That is also its band gap, to within 0.02 eV.", "The transition across r²SCAN+rVV10's least direct gap, at the zone-boundary point k = (0.5, 0.5, 0.5), is weak: its Kane energy 2|p|²/m is 0.72 eV, as a mean over polarisations. The first transition at that point whose mean Kane energy is 1 eV or more lies 1.65 eV higher.", "Some polarisation reaches 1 per μm at 3.24 eV, and each has done so by 4.03 eV. But they don't all reach it at once until 4.32 eV.", "Up to 10 eV, the mean ε₂, smoothed by 0.1 eV, has 7 peaks, of which the lowest in energy and the most prominent are 1.9 at 3.6 eV, 2.9 at 5.1 eV, 2.0 at 6.0 eV and 2.2 at 7.6 eV.", "The remaining notes are on the crystal's structure and ground state.", "Its volume ends 6% smaller than in the measured structure from which it began. The calculation leaves out thermal and zero-point expansion."]}, "run_times": {"this_property": ["HSE06 single point with band energies (68 atoms, 16 k-points, bands at 4 k-points): 35 s on 32 vCPUs (Intel Xeon).", "r²SCAN+rVV10 single point with independent-particle optics (68 atoms, 36 k-points, 18-point k-mesh for the optics, 260 bands, k·p interpolation between the k-points): 74 s on 16 vCPUs (Intel Xeon).", "r²SCAN+rVV10 single point with independent-particle optics (68 atoms, 36 k-points, 1 k-point for the optics, 92 empty bands): 52 s on 16 vCPUs (Intel Xeon).", "Together these used 52 vCPU-minutes."]}}